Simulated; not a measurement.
{"formula": "TiMnB", "space_group": "P-62m", "property": "relaxed structure and formation energy", "method": {"name": "r²SCAN", "program": "dft", "known_error": "On magnetic metals in our tests, it missed measured formation enthalpies by 0.08 eV per atom and volumes by 2% on average. Its competing phases and elements may have used any of our builds. Put on one zero, their energies agreed within 0.13 meV per atom in nine of ten, but about one magnetic run in fifty ended in another state."}, "notes": ["A learned potential took the relaxation's first steps, and DFT finished it. No distortion of lower symmetry was looked for, except any that an order of spins or orbitals brings, so the crystal may be unstable against one.", "The hull is built from a list of measured and predicted phases of these elements, in the same method. Most of those were relaxed by a learned potential and then loosely by DFT, which in a few left the potential's cell as it was.", "In our tests the cohesive energies of 22 transition metals missed by 0.4 eV per atom on average, and a compound carries its elements' errors in proportion.", "The states at the Fermi level are averaged over about 0.1 eV.", "A label such as B1 counts that element's sites, in the structure's order.", "Our list of phases has no other structure of this formula, so none was compared.", "r²SCAN can give a metal moments that are too large, or that the real one lacks, and can choose the wrong order."], "structure": {"cell": {"a": 5.968, "c": 3.161}, "sites": [["Ti", "3f", 0.4108, 0, 0], ["Mn", "3g", 0.7551, 0, 0.5], ["B", "1a", 0, 0, 0], ["B", "2d", "1/3", "2/3", 0.5]], "relaxed_in": "r²SCAN", "before_relaxation": {"source": "a calculated one from the Open Quantum Materials Database", "space_group": "P-62m", "cell": {"a": 6.01, "c": 3.026}, "sites": [["Ti", "3f", 0.4041, 0, 0], ["Mn", "3g", 0.7495, 0, 0.5], ["B", "1a", 0, 0, 0], ["B", "2d", "1/3", "2/3", 0.5]]}}, "values": {"formation_energy_eV_per_atom": -0.578, "energy_above_hull_meV_per_atom": 45, "cohesive_energy_eV_per_atom": 5.28, "band_gap_eV": 0.0, "states_at_fermi_level_per_eV_per_atom": 0.37, "unenhanced_sommerfeld_coefficient_mJ_per_K2_per_mol_of_atoms": 0.88, "density_g_per_cm3": 5.8, "volume_Å3_per_atom": 10.83, "magnetic_order": "ferromagnetic", "kind_of_order_is_decided_in_this_method": true, "net_moment_μB_per_formula_unit": 1.63, "dimensions_of_bonding": 3, "is_polar": false, "nearest_neighbours_Å": {"Mn–B": 2.15, "Ti–B": 2.4}, "neighbours": {"Ti": "5 B (4 at 2.40 and 1 at 2.45 Å), 6 Mn (2 at 2.59 and 4 at 2.66 Å) and 6 Ti (4 at 3.12 and 2 at 3.16 Å)", "Mn": "4 B (2 at 2.15 and 2 at 2.30 Å), 2 Mn at 2.53 Å and 6 Ti (2 at 2.59 and 4 at 2.66 Å) [MnB₄ tetrahedron, angles 94 to 117°]", "B1": "6 Mn at 2.15 Å and 3 Ti at 2.45 Å [BMn₆Ti₃ tricapped trigonal prism]", "B2": "3 Mn at 2.30 Å and 6 Ti at 2.40 Å"}, "lowest_mixture_of_other_formulas": [{"formula": "Ti2MnB2", "space_group": "P4/mbm", "share_of_atoms": 0.833, "formation_energy_eV_per_atom": -0.748, "structure_is_by_analogy": true}, {"formula": "Mn", "share_of_atoms": 0.167}], "energy_above_that_mixture_meV_per_atom": 45}, "notes_on_the_results": {"notes": ["The formation energy is relative to ω-Ti (lower in r²SCAN than its usual form), antiferromagnetic δ-Mn (lower in r²SCAN than its usual form) and α-rhombohedral B."]}, "run_times": {"relaxation_and_ground_state": ["The learned potential PET-OMat, first guess at the structure, which DFT may not use (9 atoms): 9 s on 4 vCPUs (AMD EPYC).", "r²SCAN single point, 4 runs (9 atoms, spin-polarised): from 25 s (128 k-points) to 43 s (432 k-points, light settings) on 4 vCPUs (AMD EPYC), summing to 2.4 min.", "r²SCAN relaxation, 5 runs (spin-polarised): from 13 s (9 atoms, 588 k-points, 6 steps) to 99 s (18 atoms, 294 k-points, 12 steps) on 16 vCPUs (AMD EPYC), summing to 3.4 min.", "r²SCAN single point, 8 runs: from 8 s (9 atoms, 396 k-points, light settings) to 40 s (18 atoms, 6×6×6 k-mesh, spin-polarised, light settings) on 4 vCPUs (AMD EPYC), summing to 3.0 min.", "r²SCAN single point, 10 runs (spin-polarised): from 12 s (18 atoms, 198 k-points, light settings) to 42 s (18 atoms, 216 k-points, light settings) on 16 vCPUs (AMD EPYC), summing to 3.1 min.", "r²SCAN single point with band energies (9 atoms, 1,296 k-points, bands at 200 k-points, spin-polarised): 20 s on 16 vCPUs (AMD EPYC).", "Together these used 2.2 vCPU-hours."]}}